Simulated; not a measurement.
{"formula": "Sr3InAlO6", "space_group": "R-3c", "property": "electric field gradients and quadrupole couplings", "method": {"name": "r²SCAN", "program": "dft", "known_error": "In our tests on 74 crystals, 83 quadrupole couplings of various elements lay typically 10% from the measured ones, and within 25% four times in five, though small ones can be far off."}, "notes": ["The gradients are for atoms at rest. Vzz is the tensor's principal value of largest size. A coupling is the size of eQVzz/h, for the isotope's tabulated quadrupole moment Q (Stone, IAEA, INDC(NDS)-0833, 2021).", "Spin–orbit coupling is left out, which can move the gradients at and beside In. In our tests it moved some heavy elements' by next to nothing, and Bi's in Bi₂Se₃ by over half.", "The remaining notes are on the crystal's structure and ground state.", "The gap in r²SCAN is typically 20 to 30% too narrow, by our tests."], "values": {"sites": {"Sr": {"Vzz_1e21_V_per_m2": 5.62, "asymmetry": 0.49, "isotope": "87Sr", "quadrupole_coupling_size_MHz": 41.4, "highest_NQR_line_MHz": 6.77}, "In": {"Vzz_1e21_V_per_m2": -11.7, "asymmetry": 0.0, "isotope": "115In", "quadrupole_coupling_size_MHz": 219, "highest_NQR_line_MHz": 36.5}, "Al": {"Vzz_1e21_V_per_m2": -0.34, "asymmetry": 0.0, "Vzz_axis": "along c", "isotope": "27Al", "quadrupole_coupling_size_MHz": 1.2, "highest_NQR_line_MHz": 0.36}, "O": {"Vzz_1e21_V_per_m2": 3.57, "asymmetry": 0.72, "isotope": "17O", "quadrupole_coupling_size_MHz": 2.21, "highest_NQR_line_MHz": 0.612}}}, "structure": {"cell": {"a": 9.662, "c": 11.027}, "sites": [["Sr", "18e", 0.364, 0, 0.25], ["In", "6a", 0, 0, 0.25], ["Al", "6b", 0, 0, 0], ["O", "36f", 0.0201, 0.1694, 0.3922]], "relaxed_in": "r²SCAN", "starting_structure": "a guess, made by putting other elements into another crystal's structure, and relaxing or resizing it with learned potentials"}, "ground_state": {"method": "r²SCAN", "program": "dft", "energy_above_hull_meV_per_atom": 9, "magnetic_order": "none"}, "notes_on_the_results": {"notes": ["By Löwdin's projections, Al's p orbital along the axis of Vzz holds 0.44 electrons, and the two across it 0.45 each on average. These counts move charge from anions to cations, so they compare only between sites with like neighbours, and to about 0.03 electron. In our tests an imbalance of under 0.2 electron followed the gradient poorly."]}, "run_times": {"this_property": ["r²SCAN single point with electric field gradients (22 atoms, 128 k-points): 16 s on 4 vCPUs (AMD EPYC).", "r²SCAN single point (22 atoms, 128 k-points): 25 s on 4 vCPUs (AMD EPYC).", "Together these used 2.7 vCPU-minutes."]}}